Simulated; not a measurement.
{"formula": "Cu3Mn5Cl16", "space_group": "Cm", "property": "electric field gradients and quadrupole couplings", "method": {"name": "r²SCAN+U (U = 1.7 eV on Mn)", "program": "dft", "known_error": "In our tests on 74 crystals, none a known magnet or with a U, 83 quadrupole couplings lay typically 10% from the measured ones, but small ones can be far off, and in four salts with nearly degenerate d orbitals Fe's Mössbauer splittings were mostly 1.6 to 3 times too large."}, "notes": ["The gradients are for atoms at rest. Vzz is the tensor's principal value of largest size. A coupling is the size of eQVzz/h, for the isotope's tabulated quadrupole moment Q (Stone, IAEA, INDC(NDS)-0833, 2021). A site's number counts its element's sites in the structure's order.", "The gradients are those of the magnetic state, whose order, uneven filling of the orbitals or slight distortion can give a site a gradient or an asymmetry that the structure's symmetry forbids. Where it makes a site's atoms differ, the largest is given. An NQR line leaves out the hyperfine field of that order, which would split it.", "The remaining notes are on the crystal's structure and ground state.", "r²SCAN binds monovalent Cu in halides too weakly against divalent Cu and the metal, by 0.3 to 0.5 eV for each Cu atom in our tests against measurement. So it makes the real CuCl, CuBr and CuI unstable, and halides with less Cu too stable.", "r²SCAN+U can choose the wrong magnetic order, or give one to a crystal that really has none."], "caution": "Some of these results are doubtful; see the notes after them.", "values": {"sites": {"Cu1": {"Vzz_1e21_V_per_m2": 18.9, "asymmetry": 0.09, "Vzz_axis": "towards a neighbouring Cl", "isotope": "63Cu", "quadrupole_coupling_size_MHz": 100, "highest_NQR_line_MHz": 50.3}, "Cu2": {"Vzz_1e21_V_per_m2": -18.4, "asymmetry": 0.2, "Vzz_axis": "at 88° to its shortest bond (to Cl)", "isotope": "63Cu", "quadrupole_coupling_size_MHz": 97.9, "highest_NQR_line_MHz": 49.3}, "Mn1": {"Vzz_1e21_V_per_m2": 4.3, "asymmetry": 0.07, "isotope": "55Mn", "quadrupole_coupling_size_MHz": 34.3, "highest_NQR_line_MHz": 10.3}, "Mn2": {"Vzz_1e21_V_per_m2": 3.41, "asymmetry": 0.19, "isotope": "55Mn", "quadrupole_coupling_size_MHz": 27.2, "highest_NQR_line_MHz": 8.1}, "Mn3": {"Vzz_1e21_V_per_m2": 2.8, "asymmetry": 0.18, "isotope": "55Mn", "quadrupole_coupling_size_MHz": 22.4, "highest_NQR_line_MHz": 6.66}, "Mn4": {"Vzz_1e21_V_per_m2": 1.91, "asymmetry": 0.22, "isotope": "55Mn", "quadrupole_coupling_size_MHz": 15.2, "highest_NQR_line_MHz": 4.52}, "Cl1": {"Vzz_1e21_V_per_m2": -15.6, "asymmetry": 0.19, "isotope": "35Cl", "quadrupole_coupling_size_MHz": 30.7, "highest_NQR_line_MHz": 15.5}, "Cl2": {"Vzz_1e21_V_per_m2": 9.57, "asymmetry": 0.0, "isotope": "35Cl", "quadrupole_coupling_size_MHz": 18.9, "highest_NQR_line_MHz": 9.46}, "Cl3": {"Vzz_1e21_V_per_m2": -8.76, "asymmetry": 0.8, "isotope": "35Cl", "quadrupole_coupling_size_MHz": 17.3, "highest_NQR_line_MHz": 9.52}, "Cl4": {"Vzz_1e21_V_per_m2": -8.95, "asymmetry": 0.73, "isotope": "35Cl", "quadrupole_coupling_size_MHz": 17.7, "highest_NQR_line_MHz": 9.59}, "Cl5": {"Vzz_1e21_V_per_m2": -7.94, "asymmetry": 0.75, "isotope": "35Cl", "quadrupole_coupling_size_MHz": 15.7, "highest_NQR_line_MHz": 8.54}, "Cl6": {"Vzz_1e21_V_per_m2": -8.69, "asymmetry": 0.44, "isotope": "35Cl", "quadrupole_coupling_size_MHz": 17.2, "highest_NQR_line_MHz": 8.86}, "Cl7": {"Vzz_1e21_V_per_m2": -2.16, "asymmetry": 0.93, "isotope": "35Cl", "quadrupole_coupling_size_MHz": 4.27, "highest_NQR_line_MHz": 2.42}, "Cl8": {"Vzz_1e21_V_per_m2": 8.93, "asymmetry": 0.02, "isotope": "35Cl", "quadrupole_coupling_size_MHz": 17.6, "highest_NQR_line_MHz": 8.82}, "Cl9": {"Vzz_1e21_V_per_m2": -10.2, "asymmetry": 0.6, "isotope": "35Cl", "quadrupole_coupling_size_MHz": 20.2, "highest_NQR_line_MHz": 10.7}, "Cl10": {"Vzz_1e21_V_per_m2": -8.75, "asymmetry": 0.88, "isotope": "35Cl", "quadrupole_coupling_size_MHz": 17.3, "highest_NQR_line_MHz": 9.7}, "Cl11": {"Vzz_1e21_V_per_m2": -3.42, "asymmetry": 0.42, "isotope": "35Cl", "quadrupole_coupling_size_MHz": 6.75, "highest_NQR_line_MHz": 3.48}, "Cl12": {"Vzz_1e21_V_per_m2": 2.7, "asymmetry": 0.72, "isotope": "35Cl", "quadrupole_coupling_size_MHz": 5.33, "highest_NQR_line_MHz": 2.88}}}, "structure": {"cell": {"a": 12.726, "b": 7.112, "c": 11.789, "beta": 92.13}, "sites": [["Cu", "2a", 0, 0, 0], ["Cu", "4b", 0.0836, 0.2522, 0.5001], ["Mn", "2a", 0.3375, 0, 0.4966], ["Mn", "2a", 0.4947, 0, 0.7614], ["Mn", "2a", 0.8399, 0, 0.2637], ["Mn", "4b", 0.2524, 0.2515, 0.9994], ["Cl", "2a", 0.0102, 0, 0.3876], ["Cl", "2a", 0.1526, 0, 0.1085], ["Cl", "2a", 0.1578, 0, 0.6027], ["Cl", "2a", 0.3284, 0, 0.8788], ["Cl", "2a", 0.5146, 0, 0.3891], ["Cl", "2a", 0.6546, 0, 0.6155], ["Cl", "2a", 0.6792, 0, 0.1254], ["Cl", "2a", 0.8496, 0, 0.8861], ["Cl", "4b", 0.0843, 0.2493, 0.8776], ["Cl", "4b", 0.2571, 0.2475, 0.3738], ["Cl", "4b", 0.4161, 0.2596, 0.1284], ["Cl", "4b", 0.417, 0.2398, 0.6289]], "relaxed_in": "r²SCAN+U (U = 1.7 eV on Mn)", "starting_structure": "a calculated one from the Alexandria database"}, "ground_state": {"method": "r²SCAN+U", "program": "dft", "energy_above_hull_meV_per_atom": 44, "magnetic_order": "ferrimagnetic", "kind_of_order_is_decided_in_this_method": false}, "notes_on_the_results": {"notes": ["By Löwdin's projections, Cu1's d orbitals hold 9.42 electrons, and dxy + dx²−y² − (dxz + dyz)/2 − dz² is +0.54, with z along the axis of Vzz; Cu2's d orbitals hold 9.43 electrons, and dxy + dx²−y² − (dxz + dyz)/2 − dz² is −0.52, with z along the axis of Vzz. These counts move charge from anions to cations, so they compare only between sites with like neighbours, and to about 0.03 electron. A positive imbalance makes Vzz more positive, but uneven p orbitals, which aren't counted, often outweigh it.", "Where the asymmetry is near 1, Vzz's sign and axis say little.", "The remaining notes are on the crystal's structure and ground state.", "The crystal's relaxation moved far from the starting structure.", "The magnetic order is undecided, since the lowest states are too close to rank with confidence.", "The electrons with a U may settle in several states, and this is the lowest that a search found in this cell.", "The crystal has moments on Cu, which has no U, and in our tests on such compounds so narrow a gap in r²SCAN+U was typically a seventh of HSE06's."]}, "run_times": {"this_property": ["r²SCAN+U single point with electric field gradients (24 atoms, 196 k-points, spin-polarised): 4.9 min on 16 vCPUs (Intel Xeon).", "r²SCAN+U single point (24 atoms, 196 k-points, spin-polarised): 6.3 min on 16 vCPUs (Intel Xeon).", "Together these used 3.0 vCPU-hours."]}}